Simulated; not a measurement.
{"formula": "Pd2Si3", "space_group": "P6_3/mmc", "property": "electric field gradients and quadrupole couplings", "method": {"name": "r²SCAN", "program": "our DFT code", "known_error": "In our tests on 74 crystals, 83 quadrupole couplings of various elements lay typically 10% from the measured ones, and within 25% four times in five, though small ones can be far off."}, "notes": ["The gradients are for atoms at rest. Vzz is the tensor's principal value of largest size. A coupling is the size of eQVzz/h, for the isotope's tabulated quadrupole moment Q (Stone, IAEA, INDC(NDS)-0833, 2021). A site's number counts its element's sites in the structure's order.", "The gradient at Pd is what is left of large parts that cancel. In our repeats of gradients over 0.3 × 10²¹ V/m² that passed our other checks, our DFT code's and VASP's sizes differed by over a quarter at 3 of 36 sites of Pd and 12 of 55 of Pt."], "caution": "Some of these results are doubtful; see the notes after them.", "structure": {"cell": {"a": 3.851, "c": 12.252}, "sites": [["Pd", "4f", "1/3", "2/3", 0.1417], ["Si", "2b", 0, 0, 0.25], ["Si", "4f", "1/3", "2/3", 0.5564]], "relaxed_in": "r²SCAN", "starting_structure": "a calculated one from the Alexandria database"}, "values": {"sites": {"Pd": {"Vzz_1e21_V_per_m2": -1.52, "asymmetry": 0.0, "Vzz_axis": "along c (along its bonds to Pd and Si)", "isotope": "105Pd", "quadrupole_coupling_size_MHz": 24.2, "highest_NQR_line_MHz": 7.27}, "Si1": {"Vzz_1e21_V_per_m2": 4.01, "asymmetry": 0.0}, "Si2": {"Vzz_1e21_V_per_m2": -0.26, "asymmetry": 0.0}}}, "ground_state": {"method": "r²SCAN", "program": "our DFT code", "energy_above_hull_meV_per_atom": 143, "magnetic_order": "none"}, "notes_on_the_results": {"notes": ["By Löwdin's projections, Pd's d orbitals hold 9.19 electrons, and dxy + dx²−y² − (dxz + dyz)/2 − dz² is +0.06, with z along the axis of Vzz. These counts move charge from anions to cations, so they compare only between sites with like neighbours, and to about 0.03 electron. A positive imbalance makes Vzz more positive, but uneven p orbitals, which aren't counted, often outweigh it.", "At Si1 and Si2, a coarser mesh of k-points may change the gradient by up to a quarter, or by 0.04 × 10²¹ V/m² where it is small."]}, "run_times": {"this_property": ["Our DFT code, r²SCAN single point with electric field gradients, 2 runs (10 atoms): 6 s (3,087 k-points) and 6 s (1,734 k-points) on 16 vCPUs (AMD EPYC).", "Our DFT code, r²SCAN single point (10 atoms, 676 k-points): 13 s on 4 vCPUs (AMD EPYC).", "Together these used 4.1 vCPU-minutes."]}}